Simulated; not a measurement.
{"molecule": "Mo(cod)(CO)4", "what": "The cross section and rate for the ionisation of tetracarbonyl(1,5-cyclooctadiene)molybdenum by electrons, with its polarisability, in the gas", "formula": "C12H12MoO4", "ligands": {"cod": "1,5-cyclooctadiene", "CO": "carbonyl"}, "about": "Each species is calculated as one molecule in vacuum, in its lowest form found. Molecules are chosen to fill series, and some have never been made.", "series": ["The ions of Mo(CO)4L (L neutral), in the gas", "The ions of Mo(cod)(CO)ₙ, in the gas"], "method": {"structure": "The lowest form found of the neutral, a singlet, from starts that the learned potential OrbMol-v2 proposed. It was relaxed in ωB97X-D3(BJ), in PySCF.", "cross_section": "The binary-encounter-Bethe (BEB) model of Kim and Rudd (Phys. Rev. A 50, 3954), a formula with no fitted constant, on the binding and kinetic energies of Hartree–Fock orbitals from PySCF 2.15.1. Those are in def2-TZVP. The level with the largest share (100%) of the orbital that ωB97X-D3(BJ)'s ion lacks is moved to ωB97M-V's vertical ionisation energy, as is any that lies above that, and the others keep Hartree–Fock's energies, which are often too deep. The rates depend strongly on those levels, so they're rougher than the peak. It's the total over all the ions that a collision gives, but leaves out excitation followed by autoionisation. Orbitals of like energies are listed together. Atoms beyond Ne have that basis uncontracted, and SBKJC core potentials, after Huo and Kim (Chem. Phys. Lett. 319, 576). Ionisation from those cores is left out.", "on_G₀W₀'s_levels": "The same sum, on ωB97X-D3(BJ)'s orbitals in that basis, with their binding energies from PySCF's G₀W₀ (density-fitted, by analytic continuation), and with no level moved. Each estimates a band of the photoelectron spectrum, without spin–orbit coupling, though beyond about 20 eV a real band often breaks up into satellites. Levels that DFT puts deeper than 40 eV only keep DFT's energies, and are marked so. A level's make-up is Löwdin's, in the free atoms' orbitals.", "dipole_and_polarisability": "ωB97M-V without its VV10 term, in PySCF, with all electrons in x2c-TZVPPall and diffuse functions. The polarisability is the electronic part alone, from the dipole in small static fields."}, "checks_against_measurements": ["On 1 measured peak cross section of a transition metal's compound, BEB on Hartree–Fock's levels is off by 0.30 Å² (2.0%), but that is too few to judge. BEB on G₀W₀'s levels is off by 9.7%.", "The rates, and the cross sections away from the peak, aren't checked.", "On 23 measured first photoelectron bands of transition metals' compounds (mostly closed shells), G₀W₀ is off by a mean of 0.25 eV (2.6%) and at most 0.7 eV, which passes the limit of 5% that was set beforehand. Their deeper levels aren't checked.", "On 16 measured polarisabilities (of hydrides, halides, three metallocenes and OsO4), ωB97M-V is off by a mean of 0.31 Å³ (3.6%), which passes the limit of 6% that was set beforehand, as do its trends. It had no case like this one, so this counts as unchecked."], "vertical_ionisation_energy_eV": {"ωB97M-V": 7.1, "PBE0-D3(BJ)": 7.3, "r²SCAN-D4": 7.39, "B2GP-PLYP-D3(BJ)": 7.47}, "Hartree–Fock_orbitals_[binding_eV,kinetic_eV,electrons]": [[8.0, 45.5, 2, "moved to the ionisation energy"], [8.3, 42.8, 4], [10.7, 33.2, 4], [13.1, 34.8, 4], [13.7, 35.3, 2], [14.0, 31.1, 2], [14.6, 33.6, 4], [15.4, 50.7, 2], [15.7, 40.3, 2], [16.2, 43.5, 2], [16.3, 37.9, 4], [16.5, 53.3, 4], [16.8, 46.3, 6], [17.0, 46.8, 4], [17.3, 48.7, 4], [17.7, 38.1, 2], [17.9, 32.7, 2], [18.4, 42.5, 2], [18.8, 29.1, 2], [19.7, 29.6, 2], [21.0, 42.7, 2], [21.2, 68.7, 4], [21.8, 62.3, 4], [22.8, 36.5, 2], [25.3, 37.2, 2], [26.2, 38.2, 2], [29.1, 38.1, 4], [31.1, 35.4, 2], [40.4, 77.2, 8], [49.5, 49.0, 6], [80.6, 32.6, 2], [307.2, 436.0, 24], [561.4, 794.4, 8]], "BEB_cross_section_Å²": {"8 eV": 0.208, "10 eV": 1.28, "12 eV": 2.67, "15 eV": 5.08, "20 eV": 10.9, "30 eV": 21.4, "50 eV": 30.9, "70 eV": 33.5, "100 eV": 33.4, "200 eV": 27.3, "500 eV": 16.5, "1000 eV": 10.1}, "its_peak": {"eV": 82, "Å²": 33.8}, "BEB_rate_coefficient_for_Maxwellian_electrons_m³_per_s": {"kT = 2 eV": {"value": 1.5e-15, "with_the_methods'_highest_and_lowest_ionisation_energies": [1.4e-15, 1.5e-15]}, "kT = 3 eV": {"value": 8.6e-15, "with_the_methods'_highest_and_lowest_ionisation_energies": [8.1e-15, 8.6e-15]}, "kT = 5 eV": {"value": 4.6e-14, "with_the_methods'_highest_and_lowest_ionisation_energies": [4.4e-14, 4.6e-14]}, "kT = 10 eV": {"value": 2.2e-13, "with_the_methods'_highest_and_lowest_ionisation_energies": [2.2e-13, 2.2e-13]}}, "on_G₀W₀'s_levels": {"G₀W₀_levels_[binding_eV,kinetic_eV,electrons,make-up]": [[7.2, 48.0, 2, "65% Mo 4d"], [7.7, 45.3, 4, "59% Mo 4d, 20% C 2p"], [10.0, 35.3, 4, "78% C 2p"], [11.9, 35.7, 4, "68% C 2p, 29% H 1s"], [12.4, 36.7, 2, "73% C 2p, 21% H 1s"], [12.8, 32.0, 2, "57% C 2p, 39% H 1s"], [13.2, 35.2, 4, "70% C 2p, 22% H 1s"], [13.3, 51.3, 2, "33% C 2s, 33% C 2p"], [13.9, 48.1, 4, "41% C 2p"], [14.5, 43.5, 2, "56% C 2p"], [14.7, 33.9, 2, "63% C 2p, 20% H 1s"], [14.8, 38.5, 2, "55% C 2p, 24% O 2p"], [14.8, 52.8, 6, "63% O 2p, 31% C 2p"], [15.1, 43.4, 2, "45% C 2p, 37% O 2p"], [15.2, 47.3, 4, "48% O 2p, 38% C 2p"], [15.5, 48.8, 6, "51% O 2p, 35% C 2p"], [16.0, 33.9, 2, "62% C 2p"], [16.1, 37.6, 2, "50% C 2p, 20% O 2p"], [16.9, 29.7, 2, "52% C 2p, 29% H 1s"], [17.6, 29.3, 2, "55% C 2p, 25% H 1s"], [18.1, 67.0, 6, "50% O 2p"], [18.6, 58.2, 2, "33% O 2p, 26% C 2s"], [18.7, 41.8, 2, "39% C 2p, 26% C 2s"], [19.9, 37.3, 2, "42% C 2p, 31% C 2s"], [21.9, 38.1, 2, "45% C 2s, 33% C 2p"], [22.5, 38.9, 2, "46% C 2s, 34% C 2p"], [24.8, 38.9, 4, "63% C 2s"], [26.3, 35.9, 2, "68% C 2s"], [33.9, 78.4, 8, "57% O 2s"], [44.2, 49.3, 6, "96% Mo 4p", "DFT's"], [71.2, 32.9, 2, "93% Mo 4s", "DFT's"], [281.0, 435.4, 24, "99% C 1s", "DFT's"], [524.8, 793.7, 8, "100% O 1s", "DFT's"]], "BEB_cross_section_Å²": {"8 eV": 0.287, "10 eV": 1.54, "12 eV": 3.19, "15 eV": 6.59, "20 eV": 14.7, "30 eV": 27.0, "50 eV": 37.2, "70 eV": 39.8, "100 eV": 39.1, "200 eV": 31.6, "500 eV": 18.8, "1000 eV": 11.5}, "its_peak": {"eV": 77, "Å²": 39.9}, "BEB_rate_coefficient_for_Maxwellian_electrons_m³_per_s": {"kT = 2 eV": 1.9e-15, "kT = 3 eV": 1.1e-14, "kT = 5 eV": 5.9e-14, "kT = 10 eV": 2.8e-13}, "agreement": "Its first level, at 7.15 eV, is 1% above ωB97M-V's vertical ionisation energy. Its peak is 18% above that on Hartree–Fock's levels, and its rate at kT = 3 eV is 29% above theirs."}, "in_ωB97M-V": {"dipole_moment_D": 4.77, "mean_polarisability_Å³": 28.7}, "atoms_in_ωB97X-D3(BJ)_Å": "Mo 0.000 0.000 0.000; C -0.837 -2.224 2.309; C -0.952 -0.846 2.990; C -1.200 0.314 2.046; C -2.146 0.309 1.034; C -3.100 -0.855 0.794; C -2.603 -1.935 -0.187; C -1.099 -2.113 -0.234; C -0.290 -2.214 0.887; H -0.186 -2.864 2.923; H -1.817 -2.724 2.299; H -0.027 -0.638 3.548; H -1.758 -0.872 3.746; H -0.853 1.289 2.404; H -2.468 1.283 0.656; H -4.051 -0.449 0.416; H -3.341 -1.310 1.767; H -3.073 -2.905 0.061; H -2.949 -1.689 -1.202; H -0.705 -2.507 -1.176; H 0.693 -2.672 0.743; C -1.196 0.318 -1.625; O -1.822 0.531 -2.559; C 1.410 -0.513 -1.311; O 2.220 -0.822 -2.067; C 1.495 -0.083 1.390; O 2.368 -0.101 2.129; C 0.423 1.943 -0.133; O 0.657 3.067 -0.197", "run_times": ["ωB97X-D3(BJ) relaxations of a neutral species, with its vibrations, and its single points in four functionals and with spin–orbit coupling, and its ions at that structure, its Hartree–Fock orbitals and its dipole in small fields, in PySCF (29 atoms): 2,866 s on 32 vCPUs (Intel Xeon).", "ωB97X-D3(BJ) single points of a neutral and its cation, with the neutral's Hartree–Fock orbitals and G0W0 levels, in PySCF (29 atoms): 845 s on 32 vCPUs (AMD EPYC)."]}